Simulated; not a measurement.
{"formula": "BaMgGe", "space_group": "P2_13", "property": "electric field gradients and quadrupole couplings", "method": {"name": "r²SCAN", "program": "dft", "known_error": "In our tests on 74 crystals, 83 quadrupole couplings of various elements lay typically 10% from the measured ones, and within 25% four times in five, though small ones can be far off."}, "notes": ["The gradients are for atoms at rest. Vzz is the tensor's principal value of largest size. A coupling is the size of eQVzz/h, for the isotope's tabulated quadrupole moment Q (Stone, IAEA, INDC(NDS)-0833, 2021)."], "caution": "The crystal's structure or ground state is in some doubt; see the notes after the results.", "values": {"sites": {"Ba": {"Vzz_1e21_V_per_m2": 5.48, "asymmetry": 0.0, "isotope": "137Ba", "quadrupole_coupling_size_MHz": 31.3, "highest_NQR_line_MHz": 15.6}, "Mg": {"Vzz_1e21_V_per_m2": 3.31, "asymmetry": 0.0, "Vzz_axis": "along ⟨111⟩", "isotope": "25Mg", "quadrupole_coupling_size_MHz": 15.9, "highest_NQR_line_MHz": 4.78}, "Ge": {"Vzz_1e21_V_per_m2": -3.19, "asymmetry": 0.0, "isotope": "73Ge", "quadrupole_coupling_size_MHz": 15.1, "highest_NQR_line_MHz": 2.52}}}, "structure": {"cell": {"a": 7.267}, "sites": [["Ba", "4a", 0.0849, 0.0849, 0.0849], ["Mg", "4a", 0.3988, 0.3988, 0.3988], ["Ge", "4a", 0.8091, 0.8091, 0.8091]], "relaxed_in": "r²SCAN", "starting_structure": "a calculated one from the Alexandria database"}, "ground_state": {"method": "r²SCAN", "program": "dft", "energy_above_hull_meV_per_atom": 79, "magnetic_order": "none"}, "notes_on_the_results": {"notes": ["Among the atoms of Mg, Vzz lies along 4 different directions.", "The remaining notes are on the crystal's structure and ground state.", "The crystal lies 79 meV per atom above another structure of this formula, a measured one (COD 9008328) in space group P4/nmm.", "At its size, the gap in r²SCAN is typically 20 to 40% too narrow, by our tests, and can be under half the real one."]}, "run_times": {"this_property": ["r²SCAN single point with electric field gradients (12 atoms, 5×5×5 k-mesh): 13 s on 4 vCPUs (AMD EPYC)."]}}